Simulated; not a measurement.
{"series": "Splitting the dimer of ZnIZ, in the gas", "what_changes": "the ligand Z", "about": "These values are gathered from the members' own records, and the series may have further members that aren't given here. A pair of members is compared in the methods that have both. The methods disagree on it if two put it in opposite orders, each by more than any stated margin, and it's otherwise too close to tell if one is within that margin. Signs are counted likewise. A percentage is null where the mean size is within the margin. Agreement between methods doesn't show that they're right.", "quantities": [{"quantity": "the reaction's enthalpy at 298 K, in kJ/mol", "methods_and_checks": ["Single points, in Gaussian bases, on PBE0-D3(BJ) structures, with shared vibrational and spin–orbit terms. CCSD(T) is in a triple-zeta basis, with MP2's correction to quadruple zeta. A member may never have been made. The check that follows covers only the members that are marked as within it. On 20 measured enthalpies of splitting dimers (halides of Li, Na, K, Al, Ga, In, Sn and Fe, and Al2Me6), ωB97M-V is off by a mean of 5 kJ/mol (3.1%), and passes the marks that were set beforehand."], "members": [{"member": "ZnHI (Z = H)", "note": "The dimer is bridged by 2 I.", "ωB97M-V": 60.6, "PBE0-D3(BJ)": 67.9, "r²SCAN-D4": 65.9, "ωB97M(2)": 61.2, "CCSD(T)": 65.4}, {"member": "ZnMeI (Z = Me)", "note": "The dimer is bridged by 2 I.", "ωB97M-V": 51.5, "PBE0-D3(BJ)": 58.6, "r²SCAN-D4": 55.5, "ωB97M(2)": 50.8, "CCSD(T)": 51.4}, {"member": "ZnClI (Z = Cl)", "note": "The dimer is bridged by 2 Cl.", "ωB97M-V": 88.8, "PBE0-D3(BJ)": 91.4, "r²SCAN-D4": 93.9, "ωB97M(2)": 89.4, "CCSD(T)": 93.8}, {"member": "ZnI2 (Z = I)", "note": "The dimer is bridged by 2 I.", "ωB97M-V": 75.4, "PBE0-D3(BJ)": 84.3, "r²SCAN-D4": 80.3, "ωB97M(2)": 77.3, "CCSD(T)": 79.1}], "agreement": {"margin": 4.0, "all methods": {"on_each_member's_sign": {"agree": 4, "disagree": 0}, "on_each_pair's_order": {"agree": 6, "disagree": 0}}, "PBE0-D3(BJ) against ωB97M-V": {"on_each_member's_sign": {"agree": 4, "disagree": 0}, "on_each_pair's_order": {"agree": 6, "disagree": 0}, "mean_difference": 6.48, "mean_absolute_difference_as_percent_of_the_mean_size": 9.4, "mean_absolute_difference_in_changes_between_members_as_percent_of_their_mean_size": 15.1}, "r²SCAN-D4 against ωB97M-V": {"on_each_member's_sign": {"agree": 4, "disagree": 0}, "on_each_pair's_order": {"agree": 6, "disagree": 0}, "mean_difference": 4.83, "mean_absolute_difference_as_percent_of_the_mean_size": 7.0, "mean_absolute_difference_in_changes_between_members_as_percent_of_their_mean_size": 3.2}, "ωB97M(2) against ωB97M-V": {"on_each_member's_sign": {"agree": 4, "disagree": 0}, "on_each_pair's_order": {"agree": 6, "disagree": 0}, "mean_difference": 0.6, "mean_absolute_difference_as_percent_of_the_mean_size": 1.4, "mean_absolute_difference_in_changes_between_members_as_percent_of_their_mean_size": 6.2}, "CCSD(T) against ωB97M-V": {"on_each_member's_sign": {"agree": 4, "disagree": 0}, "on_each_pair's_order": {"agree": 6, "disagree": 0}, "mean_difference": 3.35, "mean_absolute_difference_as_percent_of_the_mean_size": 4.9, "mean_absolute_difference_in_changes_between_members_as_percent_of_their_mean_size": 12.9}}}]}